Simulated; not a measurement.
{"formula": "Nb2Ru3In2", "space_group": "R-3m", "property": "orbital make-up of the electronic states", "method": {"name": "r²SCAN, with Löwdin's projections of the states", "program": "our DFT code", "known_error": "In our tests on 61 crystals, our DFT code and VASP agreed within 0.05 eV on a centre and 1 point on a share nine times in ten, but another choice of orbitals often changes a share by 10 to 60% of itself, and typically moves a centre by 0.1 eV, or by 0.3 for an early metal's d and 0.7 for a metal's p."}, "notes": ["Our DFT code projects the states on free atoms' orbitals, made orthogonal by Löwdin's method, and our own script averages over energy, so counts and shares are approximate.", "A shell's centre is the mean energy of the middle 80% of its filled states, over all its element's atoms, and its marks are the means around their 10% and 90% points. Its count includes its share of the bonds, so a formally empty shell has one too.", "Energies are from the Fermi level, and states are counted down to −12 eV, or −17 for Nb 4d, In 5s and In 5p. A shell may have gaps between its marks, so its centre is a mean and needn't be a level. Weight in a distant band can pull a mark far out, and the centre too.", "Densities of states are of both spins, and are converged to about 5%, except beside narrow peaks and in dips. Those at the Fermi level are averaged over about 0.1 eV, so beside a steep edge they take in its tail.", "The rest of the states lies in shells that aren't named, such as most elements' outer s, or in no orbital, as between the atoms. Most metals' empty p shells aren't projected on, so their neighbours' counts and shares take in part of that weight.", "These states are calculated without spin–orbit coupling, which would split In 5p."], "structure": {"cell": {"a": 4.465, "c": 21.676}, "sites": [["Nb", "6c", 0, 0, 0.3795], ["Ru", "3a", 0, 0, 0], ["Ru", "6c", 0, 0, 0.2618], ["In", "6c", 0, 0, 0.1298]], "relaxed_in": "r²SCAN", "starting_structure": "a calculated one from the Alexandria database"}, "values": {"filled_shells": {"Nb 4d": {"electrons_per_atom": 4.0, "centre_eV": -2.98, "lower_mark_eV": -4.9, "upper_mark_eV": -1.0}, "Ru 4d": {"electrons_per_atom": 7.3, "centre_eV": -2.62, "lower_mark_eV": -4.5, "upper_mark_eV": -0.9}, "In 5s": {"electrons_per_atom": 1.0, "centre_eV": -6.25, "lower_mark_eV": -8.3, "upper_mark_eV": -2.3}, "In 5p": {"electrons_per_atom": 2.1, "centre_eV": -3.09, "lower_mark_eV": -6.5, "upper_mark_eV": -0.7}}, "states_at_the_fermi_level_per_eV_per_atom": 0.39, "mean_states_per_eV_per_atom_in_ranges_from_the_fermi_level": {"−1.5 to 0 eV": 0.76, "−0.3 to 0 eV": 0.46, "0 to 0.3 eV": 0.36, "0 to 1.5 eV": 0.57}, "shares_at_the_fermi_level_percent": {"Ru 4d": 44, "Nb 4d": 23, "In 5p": 18, "In 5s": 3, "the rest": 13}, "states_at_the_fermi_level_per_eV_per_atom_of_its_element": {"Nb 4d": 0.32, "Ru 4d": 0.4, "In 5s": 0.036, "In 5p": 0.24}}, "ground_state": {"method": "r²SCAN", "program": "our DFT code", "energy_above_hull_meV_per_atom": 56, "magnetic_order": "none"}, "notes_on_the_results": {"notes": ["Within 1.5 eV of the Fermi level the density of states, per eV and atom and averaged over about 0.1 eV, is highest (1.30) at the lower end of that range. Within 1.5 eV of the Fermi level it is lowest (0.29) at +0.40 eV."]}, "run_times": {"this_property": ["Our DFT code, r²SCAN single point with density of states (7 atoms, 9×9×9 k-mesh, 17×17×17 k-mesh for the density of states): 23 s on 16 vCPUs (AMD EPYC)."]}}